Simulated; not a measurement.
{"formula": "ZnPt3O6", "space_group": "Cmmm", "property": "band gap under pressure", "method": {"name": "r²SCAN, from cells of slightly less and more volume with the shape and atoms relaxed, at 0 K", "program": "dft", "known_error": "In our tests of r²SCAN on nine mostly stiff crystals without moments, the gap's dE/d ln V was on average 1.0 eV from the measured one and its dE/dP 7 meV per GPa, though a soft crystal's error per GPa can be many times that."}, "notes": ["The slopes leave out spin–orbit coupling, which can change them.", "The remaining notes are on the crystal's structure and ground state.", "The gap of an oxide of Zn, Cd, In or tetravalent Sn in r²SCAN is often half the real one."], "caution": "Some of these results are doubtful; see the notes after them.", "values": {"gap_slope_with_pressure_meV_per_GPa": null, "gap_slope_with_log_volume_eV": null, "least_direct_gap_slope_with_log_volume_eV": -2.83, "hydrostatic_bulk_modulus_GPa": 221}, "structure": {"cell": {"a": 7.112, "b": 9.937, "c": 3.173}, "sites": [["Zn", "2a", 0, 0, 0], ["Pt", "2b", 0.5, 0, 0], ["Pt", "4f", 0.25, 0.25, 0.5], ["O", "4j", 0, 0.1493, 0.5], ["O", "8p", 0.211, 0.3722, 0]], "relaxed_in": "r²SCAN", "starting_structure": "a calculated one from the Materials Project"}, "ground_state": {"method": "r²SCAN", "program": "dft", "energy_above_hull_meV_per_atom": 0, "band_gap_eV": 0.55, "band_gap_with_spin_orbit_eV": 0.48, "magnetic_order": "none"}, "notes_on_the_results": {"notes": ["With 2% less and more volume (steps of 0.02 in ln V), and the shape and atoms relaxed, the pressure changes by +4.62 and −4.21 GPa, which is a bulk modulus of 221 GPa. Each 1% of volume changes a by 0.34%, b by 0.30% and c by 0.35%.", "The r²SCAN gap changes by +32 meV when squeezed and by −55 meV when stretched. Those make no single slope. The squeezed side alone gives a dE/d ln V of −1.59 eV and the stretched side −2.74, and neither counts as a result.", "The least direct gap changes by +57 meV when squeezed and by −57 meV when stretched, so its dE/d ln V is −2.83 eV and its dE/dP is 12.8 meV per GPa."]}, "run_times": {"this_property": ["r²SCAN relaxation in a fixed cell, 6 runs (10 atoms, 336 k-points): from 4 s (2 steps) to 9 s (3 steps) on 16 vCPUs (AMD EPYC), summing to 42 s.", "r²SCAN single point with band energies, 3 runs (10 atoms): from 12 s (240 k-points, bands at 61 k-points) to 13 s (240 k-points, bands at 62 k-points) on 4 vCPUs (AMD EPYC), summing to 37 s.", "Together these used 14 vCPU-minutes."]}}